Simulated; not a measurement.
{"formula": "Sr2UNpO6", "space_group": "P2_1/c", "property": "magnetic ground state among collinear orders", "method": {"name": "r²SCAN+U (U = 1 eV on uranium and 1 eV on Np)", "program": "dft", "known_error": "Our tests don't give its error for the magnetic order of a compound of Np or Pu, and it can choose the wrong order, or give one to a crystal that really has none."}, "notes": ["The moments are spins alone, and a site's is that within a sphere whose radius is about 0.4 of its atom's shortest bond.", "The values with spin–orbit coupling rest on a further run, with no atom moved and the spins started along c. All the others leave it out. A small change in an actinide's spin doesn't show that the coupling matters little.", "The moments on uranium and neptunium are the spins alone, without the orbital moment, which opposes the spin and is usually as large or larger. The real moments on uranium and neptunium, and their order, may be quite different, or they may vanish.", "In our tests on UO₂, CeO₂ and CeF₃, the gap in r²SCAN+U was about 1 to 3 eV too narrow (against the measured gaps in Chen and Kaltsoyannis, J. Phys. Chem. C 126, 11426, 2022; Lukens et al., Chemical Science, 2023; and Itoh et al., Journal of Luminescence, 2009).", "With spin–orbit coupling a gap in r²SCAN+U is usually too narrow, so it needn't be nearer the real one than the gap without."], "caution": "Some of these results are doubtful; see the notes after them.", "values": {"magnetic_order": "ferromagnetic", "kind_of_order_is_decided_in_this_method": true, "net_moment_μB_per_formula_unit": 5.0, "magnetisation_T": 0.36, "site_moments_μB": {"U": 1.66, "Np": 2.62}, "with_spin_orbit": {"sizes_of_spin_moments_μB": {"U": 1.57, "Np": 2.49}, "net_spin_moment_μB_per_formula_unit": 4.78}, "without_it_on_the_same_k_points": {"sizes_of_spin_moments_μB": {"U": 1.66, "Np": 2.62}, "net_spin_moment_μB_per_formula_unit": 5.0}, "list_of_orders": [{"order": "parallel spins", "energy_meV_per_magnetic_atom": 0}, {"order": "spins opposed in half of the Np–U pairs at 4.31 Å, all of the U–U pairs at 6.02 Å and all at 6.17 Å", "energy_meV_per_magnetic_atom": 0.9}, {"order": "spins opposed in 1/3 of the Np–U pairs at 4.31 Å, none of the U–U pairs at 6.02 Å and all at 6.17 Å", "energy_meV_per_magnetic_atom": 1.0}, {"order": "Np opposed to U (spins opposed in all of the Np–U pairs at 4.31 Å, none of the U–U pairs at 6.02 Å and none at 6.17 Å)", "energy_meV_per_magnetic_atom": 4.2}]}, "structure": {"cell": {"a": 6.022, "b": 6.171, "c": 10.548, "beta": 125.12}, "sites": [["Sr", "4e", 0.2373, 0.046, 0.7511], ["U", "2a", 0, 0, 0], ["Np", "2d", 0.5, 0, 0.5], ["O", "4e", 0.1425, 0.2032, 0.4396], ["O", "4e", 0.2405, 0.7021, 0.4411], ["O", "4e", 0.3589, 0.0443, 0.251]], "relaxed_in": "r²SCAN+U (U = 1 eV on uranium and 1 eV on Np)", "starting_structure": "a calculated one from the Alexandria database"}, "ground_state": {"method": "r²SCAN+U", "program": "dft", "energy_above_hull_meV_per_atom": 15}, "notes_on_the_results": {"notes": ["By their coarse meshes of k-points, the list's energies can be several meV off.", "The pairs that O bridges at over 140° are Np–O–U at 4.31 Å (144 to 146°).", "This is the lowest state found from 21 collinear starts. The list's distances and energies, per U or Np atom, are from rougher runs with fewer k-points, on the structure relaxed from parallel spins. With the full k-points, and relaxed only where that promised a gain, the best other state of short period (spins opposed in 1/3 of the Np–U pairs at 4.31 Å, all of U–U at 6.02 Å and all at 6.17 Å) lies 1.1 meV per U or Np atom higher. An order that turns over less often, as with two layers up and two down, or unevenly, as with one spin in four, lies closer to parallel spins, at +0.9 meV per U or Np atom with the full k-points, but isn't counted as the best other state. At least one more order whose period is longer than the shortest in its direction lies closer too, and isn't counted either. The list leaves out further states, from +1.0 up.", "The electrons with a U may settle in several states, and this is the lowest that a search found in this cell."]}}